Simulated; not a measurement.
{"material": "amorphous As₃₄Ge₂₆Se₄₀", "family": "selector and phase-change alloys", "design": {"base": "Se", "second": "Ge", "second_percent": 26, "third": "As", "third_percent": 34, "fourth": null, "fourth_percent": 0}, "nominal_atomic_percent": {"As": 34.0, "Ge": 26.0, "Se": 40.0}, "method": "One cell of this glass, which learned potentials quenched from the melt and DFT then relaxed. One cell's values scatter about the glass's. The melts were cooled under a load, which was chosen to bring six trial glasses near their measured densities. So fast a quench leaves more disorder than a real glass has, and the composition may really crystallise or unmix. VASP then calculated the cells in r²SCAN+rVV10 at one k-point, without spin. A cell counts as relaxed if no force is over 0.15 eV/Å. A learned potential proposes how the ions follow a strain or a field, and directions in which it slides are pinned. That can leave one cell's modulus a fifth too high. The moduli are Voigt's averages, an upper bound. Neighbours are counted within 0.4 Å of the sum of their covalent radii but not across four-membered rings, and their means are over the atoms. The mean bond length averages each kind of bond's median. The formation energy is from the elements' crystals and molecules, whose runs had their own cutoff and k-meshes, with no correction. The electrons' responses are plain r²SCAN's. The spectrum is of independent electrons on a finer mesh, with the empty bands raised by HSE06's shift. Tauc's line is fitted where α is 100,000 to 400,000 per cm. The index is at 1550 nm, from that spectrum alone. The index leaves out the defects' absorption, below the Tauc gap or under 0.25 eV in r²SCAN. A nearly gapless cell's index can be a fifth from the others'.", "check_against_measurements": {"summary": "Against measurements on chalcogenide films and glasses, this method's mean error, and its root-mean-square error in a change, were: density 3% low and 4% (32 cases, and 1 with no value); Young's modulus 14% low and 20% (32 cases); index 7% high and 11% (18 cases); dielectric constant κ 4% high and 24% (8 cases, and 2 with no value); Tauc gap 22% low and 29% (27 cases). Over amorphous materials of all sorts, they were 1% high and 2% for 50 bond lengths, and 1% high and 13% for 53 coordination numbers. Between like materials the Tauc gap did no better than predicting no change. There were too few cases to judge dielectric constant κ. No formation energy or thermal conductivity was compared.", "properties": {"density": {"bar": "met", "least_change_taken_as_resolved": "10%"}, "Young's modulus": {"bar": "missed, with an error in a change of 20%, against a bar of 13% and 44% for predicting no change", "least_change_taken_as_resolved": "22%"}, "refractive index": {"bar": "missed, with an error in a change of 11%, against a bar of 3.5% and 22% for predicting no change", "least_change_taken_as_resolved": "13%"}, "mean bond length": {"bar": "missed, with an error in a change of 2.7% among films, against a bar of 2% and 22% for predicting no change", "least_change_taken_as_resolved": "4%"}, "mean coordination number": {"bar": "missed, with an error in a change of 13% (15% among films), against a bar of 10% and 69% for predicting no change", "least_change_taken_as_resolved": "17%"}}, "failed": {"Tauc gap, between like materials": "an error in a change of 29%, against a bar of 9% and 24% for predicting no change"}}, "atoms_in_the_cell": {"As": 34, "Ge": 26, "Se": 40}, "density_g_per_cm3": 4.64, "youngs_modulus_gpa": 26.381, "mean_coordination": 2.86, "mean_bond_length_angstrom": 2.436, "formation_energy_ev_per_atom": -0.072, "static_dielectric_constant": 11.589, "refractive_index": 3.097, "tauc_gap_ev": 1.304, "bulk_modulus_gpa": 19.895, "shear_modulus_gpa": 10.313, "electronic_dielectric_constant": 8.887, "hse06_gap_between_levels_at_gamma_ev": 1.221, "failures": [], "structure_from_the_learned_potential": {"cubic_cell_side_angstrom": 13.949, "positions_angstrom": {"As": [[12.225, 7.919, 11.896], [0.513, 9.869, 5.006], [3.117, 2.959, 11.875], [9.95, 4.695, 11.329], [11.501, 0.569, 5.676], [6.307, 13.913, 11.603], [3.284, 3.776, 9.522], [6.604, 5.528, 10.569], [3.612, 4.184, 0.047], [4.783, 3.843, 3.336], [5.582, 0.874, 5.495], [6.078, 3.713, 6.933], [1.466, 10.298, 12.162], [13.595, 5.083, 11.914], [12.209, 10.215, 5.979], [1.889, 6.179, 11.735], [9.916, 12.768, 4.881], [1.866, 5.783, 9.297], [0.553, 9.521, 8.698], [8.285, 3.85, 9.687], [8.84, 5.861, 3.841], [6.817, 6.35, 2.472], [10.501, 13.293, 12.078], [6.757, 2.929, 4.665], [8.512, 6.686, 11.688], [3.568, 10.216, 13.371], [1.454, 8.32, 6.735], [11.222, 1.242, 13.574], [8.746, 1.594, 13.847], [4.406, 7.946, 12.856], [13.401, 5.201, 9.443], [2.979, 2.114, 3.531], [6.918, 5.141, 0.305], [5.635, 3.132, 1.041]], "Ge": [[2.804, 12.107, 3.768], [0.013, 12.309, 13.248], [0.629, 2.868, 11.972], [7.43, 8.489, 1.383], [6.304, 13.939, 7.756], [6.985, 6.529, 8.356], [10.347, 6.471, 2.025], [4.162, 10.118, 4.48], [4.611, 13.714, 2.72], [11.341, 7.995, 5.237], [2.575, 9.786, 10.033], [3.955, 0.608, 12.192], [13.342, 5.651, 4.253], [1.213, 3.412, 4.711], [2.455, 9.331, 1.385], [11.601, 10.273, 11.953], [9.915, 0.211, 8.369], [1.882, 1.747, 8.536], [9.178, 8.395, 10.008], [3.882, 11.874, 9.71], [2.339, 2.396, 1.147], [0.599, 8.091, 12.567], [9.734, 13.61, 2.607], [9.096, 4.029, 13.587], [13.004, 7.67, 9.596], [7.056, 10.751, 2.416]], "Se": [[8.972, 7.996, 4.925], [8.96, 5.274, 7.835], [13.756, 1.698, 10.154], [13.062, 3.454, 3.478], [11.859, 0.259, 1.709], [8.973, 11.767, 1.356], [8.212, 12.542, 8.081], [1.033, 7.48, 0.875], [6.509, 10.752, 4.753], [4.04, 2.395, 6.56], [9.753, 8.389, 0.809], [12.167, 6.007, 6.275], [12.544, 12.338, 10.987], [2.43, 13.428, 10.788], [5.87, 11.663, 10.988], [3.96, 8.304, 2.914], [9.946, 1.132, 10.566], [3.721, 9.157, 6.697], [12.177, 10.868, 0.216], [12.027, 13.293, 7.704], [1.233, 12.075, 5.642], [11.606, 11.316, 3.958], [5.89, 1.377, 9.677], [5.354, 5.994, 6.679], [7.427, 8.855, 8.45], [0.378, 2.969, 6.874], [0.128, 2.335, 0.308], [11.018, 8.373, 8.463], [8.465, 1.65, 2.276], [1.739, 5.757, 4.368], [9.304, 10.408, 11.322], [9.795, 1.953, 6.76], [11.122, 4.618, 0.809], [12.372, 7.514, 2.974], [4.284, 8.133, 10.44], [4.473, 12.431, 7.482], [5.323, 11.829, 1.274], [1.254, 11.246, 2.093], [6.623, 8.908, 13.114], [3.108, 0.171, 0.506]]}}, "structure_relaxed_by_dft": {"cubic_cell_side_angstrom": 13.955, "positions_angstrom": {"As": [[12.325, 7.995, 12.062], [0.543, 9.806, 5.127], [3.346, 3.176, 11.891], [9.897, 4.713, 11.249], [11.549, 0.633, 5.778], [6.121, 0.269, 11.248], [2.957, 3.712, 8.933], [6.617, 5.497, 10.168], [3.558, 3.883, 0.28], [4.859, 3.547, 3.231], [6.672, 0.436, 5.072], [5.624, 3.915, 6.835], [1.58, 10.447, 12.166], [13.799, 5.105, 12.12], [12.191, 10.185, 5.932], [2.038, 6.21, 11.749], [10.001, 12.81, 4.926], [1.836, 5.905, 9.259], [0.557, 9.413, 8.741], [8.383, 3.821, 9.482], [8.844, 5.764, 3.75], [6.799, 6.333, 2.432], [10.559, 13.358, 12.121], [6.651, 2.916, 4.807], [8.372, 6.648, 11.554], [3.66, 10.459, 13.439], [1.382, 8.097, 6.781], [11.306, 1.296, 13.624], [8.793, 1.569, 13.821], [4.428, 8.142, 12.998], [13.409, 5.2, 9.642], [3.217, 1.718, 3.5], [6.872, 5.142, 0.247], [5.771, 3.009, 0.958]], "Ge": [[2.921, 11.939, 4.412], [0.044, 12.499, 13.043], [0.879, 2.898, 12.115], [7.394, 8.565, 1.466], [6.35, 13.767, 7.473], [7.345, 6.58, 8.071], [10.302, 6.505, 1.94], [4.278, 9.908, 4.769], [4.62, 13.669, 3.826], [11.409, 7.973, 5.142], [2.625, 9.813, 10.021], [3.769, 0.75, 11.871], [13.034, 5.247, 4.242], [0.102, 2.437, 4.592], [2.539, 9.649, 1.502], [11.64, 10.304, 12.042], [9.908, 0.206, 8.441], [1.271, 1.865, 8.227], [9.218, 8.452, 10.054], [3.865, 11.919, 9.587], [2.57, 1.821, 1.108], [0.759, 8.19, 12.605], [9.719, 13.663, 2.659], [9.042, 4.051, 13.502], [12.986, 7.648, 9.748], [7.05, 10.796, 2.677]], "Se": [[9.031, 7.888, 4.896], [9.35, 5.319, 7.836], [13.772, 1.725, 10.375], [11.753, 3.363, 3.817], [11.852, 0.288, 1.761], [9.003, 11.689, 1.566], [8.266, 12.49, 8.145], [1.105, 7.806, 0.976], [6.626, 10.481, 5.041], [3.254, 3.945, 6.546], [9.707, 8.481, 0.818], [12.479, 6.215, 6.368], [12.538, 12.307, 10.918], [2.33, 13.578, 10.302], [5.829, 11.892, 10.949], [3.97, 8.387, 2.952], [9.958, 1.192, 10.621], [3.727, 8.824, 6.84], [12.264, 11.079, 0.222], [12.025, 13.308, 7.805], [1.242, 11.899, 6.116], [11.818, 11.509, 3.978], [5.764, 1.43, 9.105], [6.053, 6.192, 6.117], [7.564, 8.922, 8.387], [13.571, 3.161, 6.936], [0.322, 2.144, 0.428], [11.089, 8.495, 8.566], [8.494, 1.704, 2.247], [1.238, 4.677, 3.732], [9.338, 10.443, 11.405], [9.797, 1.963, 6.856], [11.101, 4.805, 0.534], [12.374, 7.311, 2.957], [4.412, 8.257, 10.566], [4.626, 12.15, 7.346], [5.438, 12.39, 1.907], [1.562, 11.613, 2.439], [6.649, 9.069, 13.204], [3.33, 13.79, 0.05]]}}, "run_times": ["melt and quench on a learned NEP in LAMMPS, and an anneal on PET-MAD-S 1.6, 6 runs (100 atoms): 877 to 1,226 s each on 4 vCPUs (AMD EPYC, Intel Xeon).", "r²SCAN+rVV10 relaxation in VASP, 6 runs (100 atoms): 524 to 2,049 s each on 16 vCPUs (AMD EPYC, Intel Xeon).", "r²SCAN response to a field in VASP, 3 runs (100 atoms): 1,095 to 2,165 s each on 16 vCPUs (AMD EPYC, Intel Xeon).", "r²SCAN+rVV10 force constants in VASP, 3 runs (100 atoms): 370 to 530 s each on 16 vCPUs (AMD EPYC, Intel Xeon).", "r²SCAN+rVV10 elastic constants in VASP, 6 runs (100 atoms): 764 to 1,286 s each on 16 vCPUs (AMD EPYC).", "HSE06 levels in VASP, 4 runs (100 atoms): 162 to 527 s each on 16 vCPUs (AMD EPYC).", "r²SCAN optical spectrum in VASP, 4 runs (100 atoms): 494 to 1,109 s each on 16 vCPUs (AMD EPYC, Intel Xeon).", "r²SCAN response to a field in VASP, with no result: 10,041 s on 16 vCPUs (AMD EPYC)."]}